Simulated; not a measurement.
{"formula": "ZnO", "space_group": "F-43m", "property": "self-trapping of a carrier as a small polaron", "of": {"carrier": "hole"}, "method": {"name": "r²SCAN supercell at one k-point, searched from several distortions in PBEsol, with the carrier's self-interaction avoided by taking its energy from an orbital of the distorted, neutral cell and its forces from a run with a twentieth of it", "program": "VASP 6.6.1, with our DFT code for the permittivities", "known_error": "In 34 cases in oxides and halides, of which only three were free holes, it agreed with measurement on whether a carrier traps itself."}, "notes": ["A starting distortion around a single atom was calculated for O and Zn. The valence-band top is mixed with Zn's 3d levels, which r²SCAN puts too high. That favours a free hole, so a hole that would trap itself may have been missed.", "The remaining notes are on the crystal's structure and ground state.", "A real form can lie above another if it is made at high pressure or temperature. DFT can also misrank two forms, as r²SCAN puts rutile above anatase, and hcp Co above bcc.", "The gap of an oxide of Zn, Cd, In or tetravalent Sn in r²SCAN is often half the real one."], "caution": "The crystal's structure or ground state is in some doubt; see the notes after the results.", "structure": {"cell": {"a": 4.553}, "sites": [["Zn", "4a", 0, 0, 0], ["O", "4c", 0.25, 0.25, 0.25]], "relaxed_in": "r²SCAN", "starting_structure": "a calculated one from the Materials Project"}, "values": {"trapping_energy_eV": 0.0}, "ground_state": {"method": "r²SCAN", "program": "our DFT code", "energy_above_hull_meV_per_atom": 9, "magnetic_order": "none"}, "notes_on_the_results": {"notes": ["The supercell has 54 atoms, and its images lie 9.7 Å apart. In that cell, at one mean-value k-point, away from Γ, VASP relaxed two starting distortions with PBEsol, in which none bound the hole, and then the likeliest of them with r²SCAN. In r²SCAN, at that k-point, the undistorted cell's highest filled orbital is 65% on O and 35% on Zn, counting only what lies within spheres about the atoms.", "No self-trapped hole was found. From the likeliest starting structure it spread too far to count as localised in both functionals, even when the forces that it exerts on the atoms were artificially increased. So the trapping energy is given as 0. A large polaron, wider than the cell, isn't ruled out.", "The remaining notes are on the crystal's structure and ground state.", "The crystal lies 9 meV per atom above another structure of this formula, a measured one (COD 2300450) in space group P6_3mc."]}, "run_times": {"this_property": ["Our DFT code, r²SCAN single point (2 atoms, 7×7×7 k-mesh): 4 s on 4 vCPUs (AMD EPYC).", "Our DFT code, r²SCAN DFPT Γ-point phonons, permittivity and Born charges with their ground state (2 atoms, 10×10×10 k-mesh, further k-points of its own for the field's response): 13 s on 4 vCPUs (AMD EPYC).", "pydefect, finite-size charge corrections: 1 s on 4 vCPUs (AMD EPYC)."]}}